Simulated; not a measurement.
{"formula": "CdZnS2", "space_group": "I-42d", "property": "surface energy and band edges", "of": {"face": "(0 0 1)", "terminations": ["Cd (out of CdZn), with 2 S at 1.39 Å beneath it as cut", "Zn (out of CdZn), with 2 S at 1.39 Å beneath it as cut"]}, "method": {"name": "r²SCAN on a slab, with HSE06 for the band edges that are marked so", "program": "dft", "known_error": "In our tests on ten faces, ionisation energies were on average 0.4 eV off in HSE06 and 0.8 in r²SCAN, and up to 1.1 and 1.7 too low (MgO), and seven faces' affinities 0.3 and 0.4 eV off on average, and up to 0.9 and 1.2; the surface energy is untested."}, "notes": ["The cut shares one plane's atoms unevenly between the two sides, and a face that ends in a whole plane can have very different values.", "The cut breaks 6.2 Cd–S (2.54 Å) and 6.2 Zn–S (2.34 Å) bonds per nm², for the two new faces together.", "The slab's two sides differ, so its energy and stress are their means, and any pair of numbers is in the order of the terminations.", "The slab is bare and stoichiometric. A learned potential (PET-OMat) chose its cut and starting positions, from which r²SCAN relaxed it, with its middle held. A reconstruction may have been missed.", "The remaining notes are on the crystal's structure and ground state.", "The gap in r²SCAN is typically 20 to 30% too narrow, by our tests."], "caution": "Some of these results are doubtful; see the notes after them.", "values": {"mean_surface_energy_J_per_m2": 0.69, "ionisation_energy_eV": [5.64, 6.01], "electron_affinity_eV": [3.66, 4.03], "ionisation_energy_hse06_eV": [6.03, 6.39], "electron_affinity_hse06_eV": [3.43, 3.79], "mean_tensile_surface_stress_averaged_over_directions_N_per_m": -0.2, "outer_atoms_move_out_from_slab_middle_A": [{"Cd": -1.04}, {"Zn": -1.15}]}, "structure": {"cell": {"a": 5.661, "c": 11.116}, "sites": [["Cd", "4a", 0, 0, 0], ["Zn", "4b", 0, 0, 0.5], ["S", "8d", 0.2803, 0.25, 0.125]], "relaxed_in": "r²SCAN", "starting_structure": "a calculated one from the Alexandria database", "slab": {"atoms": 32, "thickness_A": 22.2, "surface_cell": {"a": 5.66, "b": 5.66, "gamma": 90.0}}}, "ground_state": {"method": "r²SCAN", "program": "dft", "energy_above_hull_meV_per_atom": 8, "magnetic_order": "none"}, "notes_on_the_results": {"notes": ["Relaxing moves Zn atoms by up to 1.2 Å, so the values are of a face that has rearranged, and may no longer end as it was cut."]}, "run_times": {"this_property": ["The learned potential PET-OMat, first guess at the structure, which DFT may not use (8 atoms): 10 s on 4 vCPUs (Intel Xeon).", "The learned potential PET-OMat, screening and relaxations of candidate slabs, 3 runs (at most 128 atoms): from 35 s (1 face) to 4.1 min (13 faces) on 16 vCPUs, summing to 5.3 min.", "r²SCAN relaxation in a fixed cell, 6 runs (cell with vacuum): from 14 s (24 atoms, 9 k-points, 4 steps) to 48 s (72 atoms, 6 k-points, 5 steps) on 16 vCPUs (AMD EPYC), summing to 2.5 min.", "r²SCAN single point, 8 runs: from 8 s (8 atoms, 54 k-points) to 42 s (24 atoms, 16 k-points, cell with vacuum) on 4 vCPUs (AMD EPYC), summing to 2.8 min.", "r²SCAN single point, 5 runs (cell with vacuum): from 16 s (32 atoms, 16 k-points) to 53 s (72 atoms, 8 k-points) on 16 vCPUs (AMD EPYC), summing to 2.2 min.", "r²SCAN single point with band energies, 3 runs (cell with vacuum): from 47 s (32 atoms, 16 k-points, bands at 38 k-points) to 2.0 min (72 atoms, 8 k-points, bands at 18 k-points) on 16 vCPUs (AMD EPYC), summing to 3.6 min.", "r²SCAN single point with band energies (8 atoms, 75 k-points, bands at 1 k-point): 7 s on 4 vCPUs (AMD EPYC).", "HSE06 single point, 4 runs: from 14 s (8 atoms, 75 k-points) to 2.1 min (48 atoms, 3 k-points, cell with vacuum) on 16 vCPUs (AMD EPYC), summing to 3.6 min.", "Together these used 4.8 vCPU-hours.", "These runs were for 3 cuts of its faces together."]}}